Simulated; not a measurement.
{"formula": "Fe3Rh12Pt", "space_group": "P4/mmm", "property": "Bader charges", "method": {"name": "r²SCAN, with Bader's analysis of the density", "program": "our DFT code", "known_error": "In our tests on over 100 crystals, our DFT code's and VASP's mean charges of an element differed by 0.01 e in the median, and by about 0.3 e at most, in perchlorates, where our DFT code's match a calculation with all the electrons."}, "notes": ["Sites are numbered by element in the order of the structure's list, and are given only where an element's atoms differ by 0.05 e or more.", "A Bader charge is not an oxidation state: in a salt it's usually smaller, and in an alloy it also counts how the atoms share the space.", "Our own script averages the atoms' charges, and gives any maximum of the density on a bond between two like atoms of a non-metal or metalloid to those atoms.", "Electrons between the atoms, as in an electride, count as an atom's unless the density has a maximum there.", "The values leave out spin–orbit coupling.", "The remaining notes are on the crystal's structure and ground state.", "r²SCAN puts the magnetic metals Cr, Fe and Co too low in energy beside many of their compounds, so one that has been made can seem unstable, most of all where that element is among its competing phases.", "r²SCAN can give a metal moments that are too large, or that the real one lacks, and can choose the wrong order."], "caution": "The crystal's structure or ground state is in some doubt; see the notes after the results.", "values": {"mean_charges_e": {"Fe": 0.78, "Rh": -0.17, "Pt": -0.3}, "charges_of_unlike_sites_e": {"Rh1": -0.25, "Rh2": 0.06, "Rh3": -0.23, "Rh4": -0.27, "Rh5": -0.09}, "mean_basin_volumes_Å3": {"Fe": 9.9, "Rh": 14.4, "Pt": 15.7}}, "structure": {"cell": {"a": 3.796, "c": 15.137}, "sites": [["Fe", "1a", 0, 0, 0], ["Fe", "2g", 0, 0, 0.2479], ["Rh", "1c", 0.5, 0.5, 0], ["Rh", "1d", 0.5, 0.5, 0.5], ["Rh", "2h", 0.5, 0.5, 0.247], ["Rh", "4i", 0, 0.5, 0.1238], ["Rh", "4i", 0, 0.5, 0.3711], ["Pt", "1b", 0, 0, 0.5]], "relaxed_in": "r²SCAN", "starting_structure": "a calculated one from the Alexandria database"}, "ground_state": {"method": "r²SCAN", "program": "our DFT code", "energy_above_hull_meV_per_atom": 34, "magnetic_order": "antiferromagnetic", "kind_of_order_is_decided_in_this_method": false}, "notes_on_the_results": {"notes": ["The remaining notes are on the crystal's structure and ground state.", "The magnetic order is undecided, since the lowest states are too close to rank with confidence."]}, "run_times": {"this_property": ["Our DFT code, r²SCAN single point with Bader charges (32 atoms, 648 k-points, spin-polarised): 10 min on 16 vCPUs (Intel Xeon)."]}}